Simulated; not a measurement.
{"formula": "KPrTe4", "space_group": "P4/nbm", "property": "electronic permittivity and Born charges", "method": {"name": "HSE06 perturbation theory, with the ions held, on the structure from r²SCAN+rVV10", "program": "our DFT code", "known_error": "In our tests of HSE06 on 19 crystals without moments, the electronic permittivity was typically 2% from the measured one, and at worst 35% too low, but no tested crystal had 4f in the core."}, "notes": ["The structure's stability wasn't tested in HSE06.", "The values leave out spin–orbit coupling.", "The remaining notes are on the crystal's structure and ground state.", "Pr is calculated as trivalent, with its 4f electrons held in the core, so their moment and levels are left out. Its PAW file is pslibrary's, regenerated with an added f projector that was set by agreement with VASP.", "Without spin–orbit coupling, a narrow gap in r²SCAN+rVV10 of a compound of Sb, Te, Hg or Tl can be too wide as well as too narrow.", "The ground state's values with spin–orbit coupling are our DFT code's without it, plus the changes that VASP finds in r²SCAN, since our DFT code can't add it with our PAW files that hold 4f electrons in the core."], "caution": "Some of these results are doubtful; see the notes after them.", "values": {"electronic_permittivity": null, "refractive_index": null, "principal_refractive_indices": null, "birefringence": null, "reflectance_below_the_gap": null, "electronic_polarisability_Å3_per_formula_unit": null, "electronic_permittivity_tensor": null, "born_charges_e": null}, "structure": {"origin_choice": 2, "cell": {"a": 6.946, "c": 8.707}, "sites": [["K", "2a", 0.25, 0.25, 0], ["Pr", "2b", 0.25, 0.25, 0.5], ["Te", "8m", 0.1078, 0.8922, 0.2789]], "relaxed_in": "r²SCAN+rVV10", "starting_structure": "a measured one from the Crystallography Open Database"}, "ground_state": {"method": "r²SCAN+rVV10", "program": "our DFT code", "energy_above_hull_meV_per_atom": 0, "magnetic_order_without_4f_moments": "none"}, "notes_on_the_results": {"notes": ["The numbers that follow are only as calculated, and are too unsure to count as results. The response to a field didn't converge with the k-points of our usual mesh, and a run on a finer one gave no result.", "Electronic permittivity ε∞, with the ions held: 9.69 in the plane of a and b and 4.63 along c, with a mean of 8.00. Well below the gap and above the vibrations, the mean gives a refractive index of 2.829, and the birefringence is 0.962, with the lower index for a field along c.", "Born charges in e, as means over directions: K +1.40 (principal values +1.14, +1.14 and +1.93), Pr +3.07 (principal values +1.77, +3.72 and +3.72), Te −1.12 (principal values −2.27, −1.07 and −0.02).", "Where the gap without exact exchange is narrow or closed, as it is here, HSE06's electronic permittivity can be far off."]}, "run_times": {"this_property": ["Our DFT code, HSE06 single point (12 atoms, 36 k-points): 2.3 min on 16 vCPUs (AMD EPYC).", "Our DFT code, HSE06 DFPT permittivity and Born charges with their ground state (12 atoms, 36 k-points): 18 min on 32 vCPUs (AMD EPYC).", "Our DFT code, r²SCAN DFPT permittivity and Born charges with their ground state, 2 runs (12 atoms): 96 s (36 k-points) and 5.8 min (64 k-points, 240-point k-mesh for the field's response in a reduced basis) on 16 vCPUs (AMD EPYC).", "Our DFT code, HSE06 DFPT permittivity and Born charges with their ground state, unfinished (12 atoms, 72 k-points): 10 h on 32 vCPUs (AMD EPYC).", "Together these used 332 vCPU-hours."]}}